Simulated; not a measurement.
{"material": "LaScO₃/KNb₀.₅Sb₀.₅O₃ on BiAl₀.₂₅Sc₀.₇₅O₃(001)", "family": "junctions of perovskite oxides", "design": {"substrate": "BiAl0.25Sc0.75O3", "face": "001", "first": "LaScO3", "second": "KNb0.5Sb0.5O3"}, "junction": "LaScO₃/KNb₀.₅Sb₀.₅O₃ on BiAl₀.₂₅Sc₀.₇₅O₃(001)", "structure": "perovskite", "substrate": "BiAl₀.₂₅Sc₀.₇₅O₃", "face": "(001)", "method": {"program": "dft", "version": "0.2.0 for most permittivities and relaxations of superlattices", "settings": "PAW at 520 eV. Each layer is relaxed in r²SCAN as a strained bulk crystal. Its band edges are those of a dielectric-dependent hybrid, which is PBE0 with its share of exact exchange set once to the inverse of the layer's electronic permittivity in r²SCAN. r²SCAN adds the shifts from a finer k-mesh and from spin–orbit coupling. The potentials at the atoms of an r²SCAN superlattice line up the two layers, whose middles are held while the interfaces relax, and the barriers are the mean of its two interfaces'."}, "check_against_measurements": {"summary": "The barrier for holes was compared with five measured junctions (Schafranek et al., 2011; Treske et al., 2015; Baniecki et al., 2017; Kim et al., 2019; Hoffmann et al., 2026), which are too few for a verdict. Two of the five are photoemission values that their authors think 0.3 and 0.4 eV too small, and two more junctions were left out since laboratories disagree. Its mean error was 0.58 eV in a value, more than the measured values' mean size of 0.34 eV, and 0.43 eV in a change between two junctions, which beats predicting no change (0.73 eV) only through one of the five. Two barriers calculated as 1.1 eV were measured as 0.16 and 0.30 eV, and one calculated as −0.54 eV as 0.15 eV. HSE06, which hadn't been chosen beforehand, did better on the same five, with 0.37 eV in a value and 0.16 eV in a change. The barrier for electrons did worse than predicting no change, with a mean error of 1.2 eV on six junctions, whose values were derived from valence offsets and gaps, or from tunnelling fits that their authors call underestimates (Kim et al., 2017 and 2019; Cho et al., 2021). Alloys and the gaps are unchecked.", "properties": {"barrier for holes": {"bar": "missed, with too few cases, an error in a change of 0.43 eV, against a bar of 0.35 and 0.73 for predicting no change, and an error in a value of 0.58 eV, against a bar of 0.17", "least_change_taken_as_resolved": "0.75 eV"}}, "failed": {"barrier for electrons": "an error in a change of 0.83 eV, against a bar of 0.13 and 0.27 for predicting no change"}}, "warnings": "An alloy is one small ordered cell, the interfaces are undoped, and the atoms don't vibrate. Whether a layer could be grown, or would relax its strain, separate or take another structure, is untested. Each bulk layer keeps a centre of inversion, so a ferroelectric is calculated unpolarised. The superlattice's free planes can polarise. In five junctions with a titanate, barring their moves in the plane changed the r²SCAN line-up by up to 0.05 eV. Relaxed in the DFT code's r²SCAN, eleven alloys' lattice constants lay from 0.1% below to 0.8% above the interpolated ones, so an alloy's strains can be out by that much. Two B cations in equal amounts are in rock-salt order, whose gap may be far from a random alloy's. The layers share an AO plane at one interface and a BO₂ plane at the other, and the barriers are the mean of the two. Those planes leave no charge even where the cations' valences differ, so any electron gas is left out.", "definitions": "The barrier for electrons is the second layer's conduction edge less the first's, and that for holes is the first's valence edge less the second's. Of the four methods, the last is the result, and the only one that the check against measurements speaks of. The substrate only sets the lattice in the plane. Strain is positive under tension, against a lattice that in an alloy is interpolated linearly between calculated ones.", "barriers_from_the_first_layer_into_the_second_eV": {"r²SCAN": {"electrons": -1.668, "holes": 0.26}, "HSE06": {"electrons": -2.057, "holes": 0.342}, "dielectric-dependent hybrid": {"electrons": -1.991, "holes": 0.391}, "that hybrid with spin–orbit coupling": {"electrons": -1.994, "holes": 0.392}}, "calculated_alignment": "staggered (type II)", "layers": [{"material": "LaScO₃", "is_an_ordered_model_of_an_alloy": false, "strains_along_the_cell_vectors_in_the_plane_percent": [-2.15, -2.15], "principal_strains_in_the_plane_percent": [-2.15, -2.15], "strain_along_the_growth_percent": 1.77, "mean_bonds_A": {"Sc–O": 2.086}, "mean_B_O_B_angles_degrees": {"in the plane": 148.2, "across the plane": 150.6}, "electronic_permittivity_r2scan": 4.65, "share_of_exact_exchange": 0.215, "orbitals_of_the_edges_r2scan": {"valence": {"O 2p": 0.959, "La 5p": 0.011, "La 5d": 0.019, "La 4f": 0.006}, "conduction": {"O 2p": 0.027, "Sc 3d": 0.632, "La 5d": 0.113, "La 4f": 0.227}}, "gap_eV": {"r²SCAN": 4.49, "HSE06": 5.821, "dielectric-dependent hybrid": 6.208, "that hybrid with spin–orbit coupling": 6.208}, "structure_before_relaxing_A": {"symbols": ["O", "O", "O", "O", "O", "O", "O", "O", "O", "O", "O", "O", "Sc", "Sc", "Sc", "Sc", "La", "La", "La", "La"], "cell": [[5.61, 0.0, 0.0], [0.0, 5.61, 0.0], [0.0, 0.0, 8.213185]], "positions": [[1.26225, 1.54275, -0.205347], [4.06725, 1.26225, 0.205347], [1.54275, 4.34775, -0.205347], [4.34775, 4.06725, 0.205347], [0.280476, 0.0, 2.053296], [2.524524, 2.805, 2.053296], [1.26225, 1.54275, 4.31194], [4.06725, 1.26225, 3.901246], [1.54275, 4.34775, 4.31194], [4.34775, 4.06725, 3.901246], [-0.280476, 0.0, 6.159889], [3.085476, 2.805, 6.159889], [0.0, 0.0, 0.0], [2.805, 2.805, 0.0], [0.0, 0.0, 4.106593], [2.805, 2.805, 4.106593], [2.805, 0.0, 2.053296], [0.0, 2.805, 2.053296], [2.805, 0.0, 6.159889], [0.0, 2.805, 6.159889]]}, "structure_after_relaxing_A": {"symbols": ["O", "O", "O", "O", "O", "O", "O", "O", "O", "O", "O", "O", "Sc", "Sc", "Sc", "Sc", "La", "La", "La", "La"], "cell": [[5.61, 0.0, 0.0], [0.0, 5.61, 0.0], [0.0, 0.0, 8.250589]], "positions": [[1.142332, 1.66585, 7.824975], [3.947332, 1.13915, 0.425613], [1.662668, 4.47085, 7.824975], [4.467668, 3.94415, 0.425613], [0.522315, 0.142267, 2.062647], [2.282685, 2.947267, 2.062647], [1.142332, 1.66585, 4.550908], [3.947332, 1.13915, 3.699681], [1.662668, 4.47085, 4.550908], [4.467668, 3.94415, 3.699681], [5.087685, -0.142267, 6.187942], [3.327315, 2.662733, 6.187942], [0.0, 0.0, 0.0], [2.805, 2.805, 0.0], [0.0, 0.0, 4.125294], [2.805, 2.805, 4.125294], [2.866147, -0.212647, 2.062647], [-0.061147, 2.592353, 2.062647], [2.743853, 0.212647, 6.187942], [0.061147, 3.017647, 6.187942]]}}, {"material": "KNb₀.₅Sb₀.₅O₃", "is_an_ordered_model_of_an_alloy": true, "strains_along_the_cell_vectors_in_the_plane_percent": [-0.34, -0.34], "principal_strains_in_the_plane_percent": [-0.34, -0.34], "strain_along_the_growth_percent": 0.05, "mean_bonds_A": {"Nb–O": 1.986, "Sb–O": 1.986}, "mean_B_O_B_angles_degrees": {"in the plane": 180.0, "across the plane": 180.0}, "electronic_permittivity_r2scan": 4.46, "share_of_exact_exchange": 0.224, "orbitals_of_the_edges_r2scan": {"valence": {"O 2p": 1.0}, "conduction": {"O 2s": 0.212, "O 2p": 0.125, "Nb 4d": 0.322, "Sb 5s": 0.334}}, "gap_eV": {"r²SCAN": 3.082, "HSE06": 4.107, "dielectric-dependent hybrid": 4.608, "that hybrid with spin–orbit coupling": 4.606}, "structure_before_relaxing_A": {"symbols": ["O", "O", "O", "O", "O", "O", "O", "O", "O", "O", "O", "O", "Nb", "Sb", "Sb", "Nb", "K", "K", "K", "K"], "cell": [[5.61, 0.0, 0.0], [0.0, 5.61, 0.0], [0.0, 0.0, 7.976164]], "positions": [[1.26225, 1.54275, -0.199419], [4.06725, 1.26225, 0.199419], [1.54275, 4.34775, -0.199419], [4.34775, 4.06725, 0.199419], [0.280479, 0.0, 1.994041], [2.524521, 2.805, 1.994041], [1.26225, 1.54275, 4.187502], [4.06725, 1.26225, 3.788663], [1.54275, 4.34775, 4.187502], [4.34775, 4.06725, 3.788663], [-0.280479, 0.0, 5.982123], [3.085479, 2.805, 5.982123], [0.0, 0.0, 0.0], [2.805, 2.805, 0.0], [0.0, 0.0, 3.988082], [2.805, 2.805, 3.988082], [2.805, 0.0, 1.994041], [0.0, 2.805, 1.994041], [2.805, 0.0, 5.982123], [0.0, 2.805, 5.982123]]}, "structure_after_relaxing_A": {"symbols": ["O", "O", "O", "O", "O", "O", "O", "O", "O", "O", "O", "O", "Nb", "Sb", "Sb", "Nb", "K", "K", "K", "K"], "cell": [[5.61, 0.0, 0.0], [0.0, 5.61, 0.0], [0.0001, 0.0, 7.963697]], "positions": [[1.402883, 1.40279, 7.963652], [4.207218, 1.402779, 3.6e-05], [1.402882, 4.207221, 7.963661], [4.207217, 4.20721, 4.5e-05], [7.5e-05, 5e-06, 1.991057], [2.804975, 2.805005, 1.990791], [1.402268, 1.402221, 3.981884], [4.207833, 1.40221, 3.981803], [1.402266, 4.20779, 3.981894], [4.207832, 4.207779, 3.981813], [5.610025, -5e-06, 5.97264], [2.805124, 2.804995, 5.972906], [0.0, 0.0, 0.0], [2.805, 2.805, 0.0], [5e-05, 0.0, 3.981849], [2.80505, 2.805, 3.981849], [2.805027, -3e-06, 1.990927], [2.2e-05, 2.804997, 1.990922], [2.805072, 3e-06, 5.97277], [7.7e-05, 2.805003, 5.972776]]}}], "superlattice": {"thicknesses_A": {"KNb₀.₅Sb₀.₅O₃": 21.9, "LaScO₃": 26.8}, "atoms_held": [1, 3, 6, 8, 11, 14, 17, 20, 23, 26, 29, 31, 34, 36, 39, 42, 45, 48, 51, 53, 56, 59, 63, 66, 70, 73, 76, 79, 82, 85, 89, 92, 95, 98, 102, 105, 108, 111, 115, 118], "structure_before_relaxing_A": {"symbols": ["O", "O", "O", "O", "O", "O", "O", "O", "O", "O", "O", "O", "O", "O", "O", "O", "O", "O", "O", "O", "O", "O", "O", "O", "O", "O", "O", "O", "O", "O", "O", "O", "O", "Nb", "Nb", "Nb", "Sb", "Sb", "Sb", "Sb", "Sb", "Nb", "Nb", "Nb", "K", "K", "K", "K", "K", "K", "K", "K", "K", "K", "K", "O", "O", "O", "O", "O", "O", "O", "O", "O", "O", "O", "O", "O", "O", "O", "O", "O", "O", "O", "O", "O", "O", "O", "O", "O", "O", "O", "O", "O", "O", "O", "O", "O", "O", "O", "O", "O", "O", "O", "Sc", "Sc", "Sc", "Sc", "Sc", "Sc", "Sc", "Sc", "Sc", "Sc", "Sc", "Sc", "Sc", "La", "La", "La", "La", "La", "La", "La", "La", "La", "La", "La", "La", "La"], "cell": [[5.61, 0.0, 0.0], [0.0, 5.61, 0.0], [0.000275, 0.0, 48.714581]], "positions": [[1.403058, 1.40279, 48.714536], [1.402883, 1.40279, 7.963652], [1.402983, 1.40279, 15.927349], [4.207318, 1.402779, 7.963733], [4.207418, 1.402779, 15.92743], [1.403057, 4.207221, 48.714545], [1.402882, 4.207221, 7.963661], [1.402982, 4.207221, 15.927358], [4.207317, 4.20721, 7.963742], [4.207417, 4.20721, 15.927439], [7.5e-05, 5e-06, 1.991057], [0.000175, 5e-06, 9.954754], [0.000275, 5e-06, 17.918451], [2.804975, 2.805005, 1.990791], [2.805075, 2.805005, 9.954488], [2.805175, 2.805005, 17.918185], [1.402268, 1.402221, 3.981884], [1.402368, 1.402221, 11.945581], [1.402468, 1.402221, 19.909278], [4.207833, 1.40221, 3.981803], [4.207933, 1.40221, 11.9455], [4.208033, 1.40221, 19.909197], [1.402266, 4.20779, 3.981894], [1.402366, 4.20779, 11.945591], [1.402466, 4.20779, 19.909288], [4.207832, 4.207779, 3.981813], [4.207932, 4.207779, 11.94551], [4.208032, 4.207779, 19.909207], [5.610025, 5.609995, 5.97264], [0.000125, 5.609995, 13.936337], [2.805124, 2.804995, 5.972906], [2.805224, 2.804995, 13.936603], [2.805324, 2.804995, 21.9003], [0.0, -0.0, -0.0], [0.0001, -0.0, 7.963697], [0.0002, -0.0, 15.927394], [2.8051, 2.805, 7.963697], [2.8052, 2.805, 15.927394], [5e-05, -0.0, 3.981849], [0.00015, -0.0, 11.945546], [0.00025, -0.0, 19.909243], [2.80505, 2.805, 3.981849], [2.80515, 2.805, 11.945546], [2.80525, 2.805, 19.909243], [2.805027, 5.609997, 1.990927], [2.805127, 5.609997, 9.954624], [2.805227, 5.609997, 17.918321], [2.2e-05, 2.804997, 1.990922], [0.000122, 2.804997, 9.954619], [0.000222, 2.804997, 17.918316], [2.805072, 3e-06, 5.97277], [2.805172, 3e-06, 13.936467], [7.7e-05, 2.805003, 5.972776], [0.000177, 2.805003, 13.936473], [0.000277, 2.805003, 21.90017], [1.142607, 1.66585, 23.5372], [1.142607, 1.66585, 31.787789], [1.142607, 1.66585, 40.038378], [3.947607, 1.13915, 24.388427], [3.947607, 1.13915, 32.639016], [3.947607, 1.13915, 40.889605], [3.947332, 1.13915, 0.425613], [1.662943, 4.47085, 23.5372], [1.662943, 4.47085, 31.787789], [1.662943, 4.47085, 40.038378], [4.467943, 3.94415, 24.388427], [4.467943, 3.94415, 32.639016], [4.467943, 3.94415, 40.889605], [4.467668, 3.94415, 0.425613], [0.52259, 0.142267, 26.025461], [0.52259, 0.142267, 34.27605], [0.52259, 0.142267, 42.526639], [2.28296, 2.947267, 26.025461], [2.28296, 2.947267, 34.27605], [2.28296, 2.947267, 42.526639], [1.142607, 1.66585, 28.513722], [1.142607, 1.66585, 36.764311], [1.142607, 1.66585, 45.0149], [3.947607, 1.13915, 27.662495], [3.947607, 1.13915, 35.913084], [3.947607, 1.13915, 44.163673], [1.662943, 4.47085, 28.513722], [1.662943, 4.47085, 36.764311], [1.662943, 4.47085, 45.0149], [4.467943, 3.94415, 27.662495], [4.467943, 3.94415, 35.913084], [4.467943, 3.94415, 44.163673], [5.08796, 5.467733, 21.900167], [5.08796, 5.467733, 30.150756], [5.08796, 5.467733, 38.401345], [5.08796, 5.467733, 46.651934], [3.32759, 2.662733, 30.150756], [3.32759, 2.662733, 38.401345], [3.32759, 2.662733, 46.651934], [0.000275, -0.0, 23.962814], [0.000275, -0.0, 32.213403], [0.000275, -0.0, 40.463992], [2.805275, 2.805, 23.962814], [2.805275, 2.805, 32.213403], [2.805275, 2.805, 40.463992], [2.805, 2.805, 0.0], [0.000275, -0.0, 28.088108], [0.000275, -0.0, 36.338697], [0.000275, -0.0, 44.589286], [2.805275, 2.805, 28.088108], [2.805275, 2.805, 36.338697], [2.805275, 2.805, 44.589286], [2.866422, 5.397353, 26.025461], [2.866422, 5.397353, 34.27605], [2.866422, 5.397353, 42.526639], [5.549128, 2.592353, 26.025461], [5.549128, 2.592353, 34.27605], [5.549128, 2.592353, 42.526639], [2.744128, 0.212647, 21.900167], [2.744128, 0.212647, 30.150756], [2.744128, 0.212647, 38.401345], [2.744128, 0.212647, 46.651934], [0.061422, 3.017647, 30.150756], [0.061422, 3.017647, 38.401345], [0.061422, 3.017647, 46.651934]]}, "structure_after_relaxing_A": {"symbols": ["O", "O", "O", "O", "O", "O", "O", "O", "O", "O", "O", "O", "O", "O", "O", "O", "O", "O", "O", "O", "O", "O", "O", "O", "O", "O", "O", "O", "O", "O", "O", "O", "O", "Nb", "Nb", "Nb", "Sb", "Sb", "Sb", "Sb", "Sb", "Nb", "Nb", "Nb", "K", "K", "K", "K", "K", "K", "K", "K", "K", "K", "K", "O", "O", "O", "O", "O", "O", "O", "O", "O", "O", "O", "O", "O", "O", "O", "O", "O", "O", "O", "O", "O", "O", "O", "O", "O", "O", "O", "O", "O", "O", "O", "O", "O", "O", "O", "O", "O", "O", "O", "Sc", "Sc", "Sc", "Sc", "Sc", "Sc", "Sc", "Sc", "Sc", "Sc", "Sc", "Sc", "Sc", "La", "La", "La", "La", "La", "La", "La", "La", "La", "La", "La", "La", "La"], "cell": [[5.61, 0.0, 0.0], [0.0, 5.61, 0.0], [0.000275, 0.0, 48.714581]], "positions": [[1.241641, 1.47855, 48.258048], [1.402883, 1.40279, 7.963652], [1.391846, 1.404456, 15.903577], [4.207318, 1.402779, 7.963733], [4.20364, 1.4048, 15.943898], [1.482761, 4.379473, 48.245918], [1.402882, 4.207221, 7.963661], [1.392177, 4.212947, 15.903056], [4.207317, 4.20721, 7.963742], [4.202716, 4.213349, 15.944586], [0.128026, 0.007065, 1.955007], [0.000175, 5e-06, 9.954754], [0.060674, 0.003324, 17.931952], [2.714262, 2.810322, 2.04584], [2.805075, 2.805005, 9.954488], [2.721205, 2.813167, 17.898825], [1.404647, 1.389065, 4.009789], [1.402368, 1.402221, 11.945581], [1.415446, 1.374158, 20.069095], [4.225127, 1.392553, 3.934716], [4.207933, 1.40221, 11.9455], [4.168561, 1.392665, 19.810566], [1.399272, 4.21339, 4.01095], [1.402366, 4.20779, 11.945591], [1.422211, 4.263759, 20.057957], [4.224758, 4.215516, 3.935562], [4.207932, 4.207779, 11.94551], [4.176401, 4.23489, 19.81844], [5.595453, 5.609913, 5.979562], [0.000125, 5.609995, 13.936337], [2.82301, 2.804259, 5.985837], [2.805224, 2.804995, 13.936603], [2.98998, 2.753013, 21.816446], [-0.055758, 0.017339, 0.018885], [0.0001, 0.0, 7.963697], [0.003467, 0.00331, 15.913517], [2.8051, 2.805, 7.963697], [2.797214, 2.808829, 15.922597], [0.009045, -0.001688, 4.001995], [0.00015, 0.0, 11.945546], [-0.022218, 0.020011, 19.906865], [2.794745, 2.802967, 3.954222], [2.80515, 2.805, 11.945546], [2.830485, 2.84537, 19.917967], [2.820838, 5.600233, 2.009987], [2.805127, 5.609997, 9.954624], [2.79325, 5.625926, 17.888925], [-0.016375, 2.794629, 2.009285], [0.000122, 2.804997, 9.954619], [-0.005537, 2.811186, 17.905622], [2.810256, -0.000809, 5.977486], [2.805172, 3e-06, 13.936467], [-0.001687, 2.804256, 5.977021], [0.000177, 2.805003, 13.936473], [0.021714, 2.862946, 21.996552], [1.294685, 1.53929, 23.741652], [1.142607, 1.66585, 31.787789], [1.138709, 1.667284, 40.042709], [3.998021, 1.111677, 24.229073], [3.947607, 1.13915, 32.639016], [3.944089, 1.137506, 40.886906], [4.106015, 1.228322, -0.014013], [1.801365, 4.520824, 23.6811], [1.662943, 4.47085, 31.787789], [1.663059, 4.473136, 40.040767], [4.477611, 3.951697, 24.443024], [4.467943, 3.94415, 32.639016], [4.466864, 3.942788, 40.88824], [4.410503, 4.087112, -0.022015], [0.506755, 0.102955, 26.051276], [0.52259, 0.142267, 34.27605], [0.507253, 0.137869, 42.509895], [2.325574, 2.938381, 26.050872], [2.28296, 2.947267, 34.27605], [2.28789, 2.946327, 42.50662], [1.159548, 1.657966, 28.514709], [1.142607, 1.66585, 36.764311], [1.095943, 1.695519, 44.946598], [3.959726, 1.128479, 27.657151], [3.947607, 1.13915, 35.913084], [3.911069, 1.098338, 44.192803], [1.680096, 4.464117, 28.522167], [1.662943, 4.47085, 36.764311], [1.696636, 4.506474, 44.945366], [4.502077, 3.917619, 27.68915], [4.467943, 3.94415, 35.913084], [4.497612, 3.904353, 44.207203], [5.310535, 5.600403, 21.84432], [5.092609, 5.466472, 30.157999], [5.08796, 5.467733, 38.401345], [5.190854, 5.528695, 46.621046], [3.33707, 2.655725, 30.160569], [3.32759, 2.662733, 38.401345], [3.227566, 2.688571, 46.594043], [0.072414, -0.050488, 23.996435], [0.000275, 0.0, 32.213403], [-0.005992, -0.000965, 40.45002], [2.807442, 2.79392, 24.022162], [2.805275, 2.805, 32.213403], [2.80658, 2.804125, 40.450943], [2.79763, 2.838366, -0.016058], [0.009505, -0.010415, 28.094882], [0.000275, 0.0, 36.338697], [0.013569, -0.00938, 44.553386], [2.830829, 2.803423, 28.100505], [2.805275, 2.805, 36.338697], [2.780172, 2.796619, 44.561093], [2.883399, 5.40887, 25.996642], [2.866422, 5.397353, 34.27605], [2.855096, 5.391119, 42.512977], [5.589485, 2.580526, 26.025039], [5.549128, 2.592353, 34.27605], [5.551265, 2.586525, 42.51675], [2.782534, 0.180793, 22.089413], [2.74907, 0.211121, 30.148606], [2.744128, 0.212647, 38.401345], [2.773237, 0.176817, 46.613266], [0.070701, 3.016172, 30.141143], [0.061422, 3.017647, 38.401345], [-0.012937, 2.961561, 46.620071]]}}, "run_times": ["r²SCAN relaxation of a strained layer in the DFT code, 4 runs (20 atoms): 29 to 57 s each on 16 vCPUs (AMD EPYC, Intel Xeon).", "r²SCAN bands and permittivity of a strained layer in the DFT code (20 atoms): 56 s on 16 vCPUs (AMD EPYC).", "r²SCAN, HSE06, dielectric-dependent hybrid and spin–orbit levels of a strained layer in the DFT code, 2 runs (20 atoms): 166 to 322 s each on 16 vCPUs (AMD EPYC, Intel Xeon).", "r²SCAN bands and permittivity of a strained layer in the DFT code (20 atoms): 570 s on 16 vCPUs (Intel Xeon).", "r²SCAN relaxation of the superlattice (120 atoms): 240 s on 16 vCPUs (Intel Xeon)."]}